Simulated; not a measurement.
{"case": "N in place of As or P at the interface of In₀.₅Al₀.₅As on InP(001)", "method": "The results below are calculated by density functional theory, and not measured. Each follows the name of its functional. The learned potential PET-MAD relaxed 72 starting structures. From its lowest, r²SCAN in our DFT code (PAW, 500 eV, Gaussian smearing of 0.1 eV) relaxed 6 to 0.02 eV/Å on a shifted 3×3 k-mesh, and gave the listed sites' values on 5×5. The cell keeps the clean superlattice's size. HSE06, also in our DFT code, ran on the whole cell at r²SCAN's structures. Its value is its difference from r²SCAN on 2×2, added to r²SCAN's. Taking that on 2×2 with another shift instead moves the energies and shifts that are given by up to 0.01 eV. Band edges are the bulk crystal's in the same functional, placed in the cell by the potential at its atoms. For the lower density, only each region's lowest site, and any undistorted rival of a distorted one, were relaxed again by r²SCAN in a wider cell, with spin where they had it and values on 3×3. The meshes leave a change of under about 0.03 eV between the densities unresolved. A site has spin only where a moment is given. Nothing has spin–orbit coupling.", "check_against_measurements": "Eight partition energies, of B, P and As between Si or Ge and SiGe and of Be and Zn at junctions on GaAs and InP, were compared with values worked out from measured concentrations, after scaling to the measured alloy where that differed. r²SCAN had the preferred side right in all eight and missed them by 0.05 eV (root mean square), and HSE06 by 0.07 eV, against 0.12 eV for guessing no preference. Arsenic was tested only against Ge, and the values on Si are means over two ordered alloys, of which that with 25% Ge gave P no preference. No measurement tested the segregation energies to the interface itself, the shifts, the offsets, any interstitial, any other dopant or host, or any other sort of junction.", "numerical_checks": "In 13 cases at such junctions, r²SCAN single points in VASP came within 0.02 eV of our DFT code's for one segregation energy each and any shift, and a finer k-mesh moved those by up to 0.02 eV. A longer search found no lower site for that energy. In eight more, with Li, Na, Cu, Br, Tl, Pb, Sc and Cd, r²SCAN in VASP came within 0.03 eV.", "limits": "This is one ordered interface at 0 K, with one dopant atom in each cell. It has no steps, dislocations, vacancies, clusters or second phases, which can dominate a real sample, and nothing tests whether so much of the dopant would dissolve.", "interface": "Calculated figures here are r²SCAN's, unless another method is named. The cell is a coherent (001) superlattice of 28 Å of InP and 31 Å of In₀.₅Al₀.₅As, in the zinc-blende structure, at r²SCAN's lattice constant of InP (a = 5.907 Å). The In₀.₅Al₀.₅As is stretched by 0.4% in the plane. The In₀.₅Al₀.₅As is an ordered stand-in for the random alloy, in which every As has two In and two Al neighbours. Its cations have the CuAu order, along an axis in the interface's plane. At both interfaces the InP ends in In, which bonds to As. The atoms and the period were relaxed in r²SCAN from the ideal lattice's sites. No intermixed or stepped interface was tried, and there are no dislocations.", "definitions": "The segregation energy is that of the cell with N on the lowest site found at the interface, less that with it on the lowest found in one side's interior, both in place of As or P. It is negative where the dopant prefers the interface, which reaches from about 5.4 Å under the boundary to 3.0 Å over it. The boundary is the height at which InP, below, meets In₀.₅Al₀.₅As. The energies in sites count from that lowest site at the interface. Every cell is neutral and has one dopant, so in an interior too the dopants form a sheet. Its carriers can pass to the other side, 1 to 2 nm away, so that reference isn't a bulk crystal's at a set Fermi level. The shift is the rise that the dopant gives to the bands of In₀.₅Al₀.₅As against those of InP, from the electrostatic potential at each side's deep atoms, followed along its slope to the boundary. Only one of the cell's two interfaces is doped. An offset is the edge of In₀.₅Al₀.₅As less that of InP. Sites that replace different atoms are compared at the chemical potentials that the crystals InP, InAs and AlAs set. It wasn't tried in place of In or Al or as an interstitial, where it may lie lower.", "warnings": ["Some of these results are doubtful; see the notes after them."], "dopant_density_in_1e14_per_cm2": 1.43, "segregation_energy_eV": {"from the interior of InP": {"r2SCAN": -0.32, "HSE06": -0.32}, "from the interior of In₀.₅Al₀.₅As": {"r2SCAN": 0.23, "HSE06": 0.24}}, "band_offset_shift_eV": {"r2SCAN": -0.01, "HSE06": -0.01}, "lowest_site_at_the_interface": {"relaxed_in": "r2SCAN", "place": "the first atomic layer of In₀.₅Al₀.₅As", "sort": "in place of As", "height_over_the_boundary_A": 0.8, "neighbours": "1 Al at 1.93 Å and 3 In at 2.28 to 2.31 Å", "replaces_atom": 77}, "partition_energy_eV": {"inside In₀.₅Al₀.₅As less inside InP": {"r2SCAN": -0.54, "HSE06": -0.56}}, "band_offsets_eV": {"r2SCAN": {"clean": {"valence": 0.15, "conduction": 0.27}, "doped": {"valence": 0.14, "conduction": 0.26}}, "HSE06": {"clean": {"valence": 0.19, "conduction": 0.25}, "doped": {"valence": 0.18, "conduction": 0.24}}}, "at_a_lower_density_in_r2SCAN": {"dopant_density_in_1e14_per_cm2": 0.72, "segregation_energy_eV": {"from the interior of InP": -0.36, "from the interior of In₀.₅Al₀.₅As": 0.21}, "band_offset_shift_eV": 0.0, "neighbours_at_the_interface": "1 Al at 1.92 Å and 3 In at 2.27 to 2.29 Å"}, "sites": [{"relaxed_in": "r2SCAN", "place": "the interior of InP", "sort": "in place of P", "height_over_the_boundary_A": -14.1, "neighbours": "4 In at 2.26 Å", "replaces_atom": 37, "counts_as_the_interface": false, "energy_eV": {"r2SCAN": 0.32, "HSE06": 0.32}}, {"relaxed_in": "r2SCAN", "place": "the sixth atomic layer of InP", "sort": "in place of P", "height_over_the_boundary_A": -8.2, "neighbours": "4 In at 2.26 Å", "replaces_atom": 53, "counts_as_the_interface": false, "energy_eV": {"r2SCAN": 0.32}}, {"relaxed_in": "r2SCAN", "place": "the fourth atomic layer of InP", "sort": "in place of P", "height_over_the_boundary_A": -5.2, "neighbours": "4 In at 2.25 to 2.26 Å", "replaces_atom": 61, "counts_as_the_interface": true, "energy_eV": {"r2SCAN": 0.31}, "band_offset_shift_eV": {"r2SCAN": -0.01}}, {"relaxed_in": "r2SCAN", "place": "the second atomic layer of InP", "sort": "in place of P", "height_over_the_boundary_A": -2.3, "neighbours": "4 In at 2.25 to 2.26 Å", "replaces_atom": 69, "counts_as_the_interface": true, "energy_eV": {"r2SCAN": 0.33}, "band_offset_shift_eV": {"r2SCAN": 0.0}}, {"relaxed_in": "r2SCAN", "place": "the first atomic layer of In₀.₅Al₀.₅As", "sort": "in place of As", "height_over_the_boundary_A": 0.8, "neighbours": "1 Al at 1.93 Å and 3 In at 2.28 to 2.31 Å", "replaces_atom": 77, "counts_as_the_interface": true, "energy_eV": {"r2SCAN": 0.0, "HSE06": 0.0}, "band_offset_shift_eV": {"r2SCAN": -0.01, "HSE06": -0.01}}, {"relaxed_in": "r2SCAN", "place": "the interior of In₀.₅Al₀.₅As", "sort": "in place of As", "height_over_the_boundary_A": 15.4, "neighbours": "2 Al at 1.95 Å and 2 In at 2.36 Å", "replaces_atom": 117, "counts_as_the_interface": false, "energy_eV": {"r2SCAN": -0.23, "HSE06": -0.24}}], "change_in_an_electrons_potential_energy": {"about": "In r²SCAN, with the dopant on that lowest site: the median over the other atoms in slices of 4 Å, against the deep atoms of InP.", "height_over_the_boundary_A": [-26, -22, -19, -14, -10, -6, -2, 2, 6, 10, 14, 18, 22, 26, 29], "eV": [0.0, 0.0, 0.0, 0.0, 0.0, 0.01, 0.02, 0.04, 0.01, 0.0, -0.01, 0.0, 0.0, 0.0, 0.0]}, "structures": {"about": "Cartesian positions in Å, both relaxed in r²SCAN. The doped one has the lowest site at the interface, and began from PET-MAD's relaxed structure. Atoms count from 1.", "cell": [[8.3534, 0.0, 0.0], [0.0, 8.3534, 0.0], [0.0, 0.0, 59.0332]], "boundary_z": 28.12, "clean": ["In 0.000 0.000 0.766", "In 4.176 4.177 0.767", "In 4.176 0.000 0.718", "In 0.000 4.177 0.719", "P 2.099 0.019 2.221", "P 6.276 4.196 2.221", "P 6.253 -0.020 2.221", "P 2.077 4.157 2.221", "In 2.088 2.088 3.719", "In 6.265 6.265 3.718", "In 2.088 6.265 3.680", "In 6.264 2.088 3.680", "P 4.185 2.090 5.176", "P 0.009 6.267 5.176", "P 4.167 6.262 5.176", "P -0.010 2.085 5.176", "In 0.000 -0.001 6.655", "In 4.176 4.176 6.655", "In 4.176 -0.001 6.650", "In 0.000 4.176 6.650", "P 2.089 0.001 8.129", "P 6.266 4.178 8.129", "P 6.264 -0.003 8.129", "P 2.087 4.174 8.129", "In 2.088 2.087 9.608", "In 6.265 6.264 9.608", "In 2.088 6.264 9.604", "In 6.265 2.088 9.604", "P 4.177 2.088 11.083", "P 0.001 6.264 11.083", "P 4.176 6.264 11.083", "P -0.001 2.087 11.083", "In 0.000 -0.001 12.560", "In 4.176 4.176 12.560", "In 4.176 -0.001 12.559", "In 0.000 4.176 12.560", "P 2.088 -0.001 14.036", "P 6.265 4.176 14.036", "P 6.265 -0.001 14.036", "P 2.088 4.176 14.036", "In 2.088 2.087 15.513", "In 6.265 6.264 15.513", "In 2.088 6.264 15.513", "In 6.265 2.087 15.513", "P 4.176 2.086 16.990", "P -0.001 6.263 16.990", "P 4.177 6.265 16.990", "P 0.000 2.088 16.990", "In 0.000 -0.001 18.464", "In 4.176 4.176 18.464", "In 4.176 -0.001 18.468", "In 0.000 4.176 18.468", "P 2.086 -0.002 19.943", "P 6.263 4.175 19.943", "P 6.267 0.000 19.943", "P 2.090 4.177 19.943", "In 2.088 2.088 21.418", "In 6.264 6.264 21.417", "In 2.088 6.264 21.422", "In 6.265 2.088 21.422", "P 4.174 2.079 22.897", "P -0.003 6.255 22.897", "P 4.179 6.274 22.897", "P 0.002 2.097 22.897", "In -0.001 0.000 24.354", "In 4.176 4.176 24.354", "In 4.176 0.000 24.392", "In -0.001 4.176 24.392", "P 2.068 -0.012 25.852", "P 6.245 4.165 25.852", "P 6.284 0.011 25.852", "P 2.107 4.188 25.852", "In 2.088 2.088 27.306", "In 6.265 6.265 27.306", "In 2.088 6.265 27.354", "In 6.265 2.089 27.354", "As 4.153 1.977 28.913", "As -0.024 6.154 28.913", "As 4.200 6.378 28.913", "As 0.023 2.201 28.913", "In -0.002 0.001 30.344", "In 4.175 4.177 30.344", "Al 4.175 0.001 30.388", "Al -0.001 4.178 30.387", "As 2.166 -0.110 31.831", "As 6.343 4.067 31.831", "As 6.185 0.112 31.831", "As 2.008 4.288 31.831", "In 2.087 2.089 33.275", "In 6.264 6.266 33.275", "Al 2.087 6.266 33.315", "Al 6.264 2.090 33.315", "As 4.255 1.998 34.761", "As 0.078 6.175 34.761", "As 4.096 6.358 34.762", "As -0.080 2.182 34.761", "In -0.001 0.002 36.224", "In 4.175 4.178 36.224", "Al 4.176 0.001 36.229", "Al -0.001 4.178 36.229", "As 2.175 -0.090 37.692", "As 6.352 4.086 37.692", "As 6.176 0.093 37.692", "As 1.999 4.270 37.692", "In 2.087 2.089 39.155", "In 6.264 6.266 39.155", "Al 2.087 6.266 39.159", "Al 6.264 2.089 39.159", "As 4.264 2.000 40.622", "As 0.087 6.177 40.622", "As 4.087 6.356 40.622", "As -0.089 2.179 40.622", "In -0.001 0.001 42.087", "In 4.175 4.178 42.088", "Al 4.176 0.002 42.088", "Al -0.001 4.178 42.088", "As 2.177 -0.088 43.553", "As 6.353 4.088 43.553", "As 6.175 0.091 43.553", "As 1.998 4.267 43.553", "In 2.087 2.090 45.018", "In 6.264 6.266 45.018", "Al 2.087 6.266 45.018", "Al 6.264 2.089 45.018", "As 4.265 2.001 46.483", "As 0.089 6.177 46.483", "As 4.086 6.354 46.484", "As -0.090 2.177 46.484", "In -0.001 0.000 47.951", "In 4.176 4.177 47.951", "Al 4.176 0.001 47.947", "Al -0.001 4.177 47.947", "As 2.179 -0.087 49.414", "As 6.356 4.089 49.414", "As 6.173 0.089 49.414", "As 1.996 4.266 49.414", "In 2.088 2.089 50.882", "In 6.264 6.266 50.881", "Al 2.088 6.266 50.877", "Al 6.264 2.089 50.877", "As 4.268 2.009 52.344", "As 0.091 6.186 52.344", "As 4.085 6.345 52.344", "As -0.092 2.168 52.344", "In 0.000 0.000 53.831", "In 4.176 4.177 53.831", "Al 4.176 0.000 53.791", "Al -0.001 4.177 53.791", "As 2.198 -0.079 55.275", "As 6.375 4.098 55.275", "As 6.154 0.079 55.275", "As 1.977 4.256 55.275", "In 2.088 2.089 56.762", "In 6.265 6.265 56.762", "Al 2.088 6.265 56.719", "Al 6.265 2.088 56.719", "As 4.288 2.112 58.193", "As 0.112 6.289 58.193", "As 4.064 6.241 58.193", "As -0.112 2.065 58.193"], "doped": ["In -0.016 -0.018 0.800", "In 4.161 4.159 0.800", "In 4.161 -0.018 0.753", "In -0.016 4.158 0.753", "P 2.084 -0.002 2.263", "P 6.260 4.175 2.263", "P 6.238 -0.040 2.263", "P 2.062 4.137 2.263", "In 2.074 2.067 3.769", "In 6.250 6.244 3.769", "In 2.074 6.244 3.731", "In 6.250 2.067 3.732", "P 4.171 2.067 5.236", "P -0.006 6.243 5.234", "P 4.153 6.239 5.235", "P -0.024 2.062 5.235", "In -0.014 -0.025 6.722", "In 4.163 4.152 6.723", "In 4.163 -0.025 6.719", "In -0.014 4.152 6.717", "P 2.075 -0.026 8.206", "P 6.253 4.152 8.205", "P 6.251 -0.030 8.206", "P 2.073 4.148 8.205", "In 2.074 2.061 9.691", "In 6.253 6.237 9.694", "In 2.074 6.237 9.690", "In 6.253 2.061 9.687", "P 4.165 2.059 11.172", "P -0.012 6.235 11.180", "P 4.163 6.235 11.175", "P -0.014 2.058 11.175", "In -0.012 -0.028 12.663", "In 4.164 4.145 12.658", "In 4.164 -0.029 12.658", "In -0.012 4.144 12.664", "P 2.079 -0.030 14.146", "P 6.250 4.141 14.146", "P 6.250 -0.030 14.145", "P 2.079 4.140 14.147", "In 2.084 2.055 15.637", "In 6.251 6.232 15.625", "In 2.080 6.232 15.625", "In 6.247 2.054 15.637", "P 4.166 2.051 17.137", "P -0.011 6.229 17.101", "P 4.166 6.231 17.114", "P -0.011 2.053 17.112", "In -0.011 -0.041 18.588", "In 4.167 4.153 18.611", "In 4.167 -0.048 18.618", "In -0.011 4.145 18.589", "P 2.063 -0.054 20.088", "P 6.266 4.151 20.085", "P 6.270 -0.051 20.089", "P 2.067 4.153 20.083", "In 2.071 2.051 21.542", "In 6.291 6.224 21.596", "In 2.044 6.224 21.599", "In 6.263 2.052 21.548", "P 4.164 2.042 23.001", "P -0.010 6.211 23.159", "P 4.169 6.230 23.026", "P -0.007 2.063 23.037", "In -0.006 0.025 24.571", "In 4.166 4.129 24.471", "In 4.166 -0.034 24.496", "In -0.005 4.069 24.630", "P 2.114 -0.002 26.018", "P 6.179 4.059 26.031", "P 6.222 0.016 26.012", "P 2.159 4.079 26.039", "In 2.329 2.019 27.598", "In 6.213 6.221 27.377", "In 2.116 6.223 27.430", "In 6.015 2.020 27.626", "N 4.153 1.917 28.962", "As -0.038 6.141 28.931", "As 4.190 6.378 28.997", "As 0.013 2.169 28.919", "In -0.011 -0.008 30.360", "In 4.162 3.895 30.158", "Al 4.168 0.351 30.086", "Al -0.011 4.145 30.360", "As 2.244 -0.040 31.680", "As 6.287 4.025 31.725", "As 6.095 0.179 31.692", "As 2.045 4.236 31.719", "In 2.065 2.077 33.217", "In 6.171 6.290 33.091", "Al 2.142 6.291 33.135", "Al 6.240 2.084 33.247", "As 4.236 2.001 34.700", "As 0.058 6.182 34.539", "As 4.076 6.365 34.673", "As -0.105 2.180 34.685", "In -0.020 -0.036 36.098", "In 4.160 4.188 36.144", "Al 4.159 0.003 36.152", "Al -0.018 4.214 36.095", "As 2.145 -0.098 37.598", "As 6.349 4.106 37.594", "As 6.172 0.084 37.601", "As 1.968 4.288 37.591", "In 2.056 2.096 39.053", "In 6.248 6.269 39.083", "Al 2.064 6.269 39.082", "Al 6.257 2.096 39.060", "As 4.243 2.002 40.522", "As 0.069 6.178 40.558", "As 4.067 6.355 40.548", "As -0.108 2.182 40.546", "In -0.018 0.006 42.022", "In 4.157 4.171 42.013", "Al 4.157 0.007 42.011", "Al -0.019 4.177 42.024", "As 2.161 -0.087 43.491", "As 6.332 4.085 43.492", "As 6.154 0.092 43.489", "As 1.983 4.263 43.493", "In 2.070 2.087 44.969", "In 6.244 6.265 44.962", "Al 2.071 6.264 44.963", "Al 6.244 2.087 44.967", "As 4.247 1.996 46.443", "As 0.070 6.173 46.435", "As 4.069 6.350 46.439", "As -0.109 2.172 46.440", "In -0.019 -0.006 47.915", "In 4.159 4.173 47.916", "Al 4.158 -0.005 47.913", "Al -0.019 4.173 47.910", "As 2.161 -0.096 49.387", "As 6.339 4.082 49.387", "As 6.156 0.080 49.388", "As 1.978 4.258 49.386", "In 2.070 2.081 50.863", "In 6.247 6.257 50.864", "Al 2.070 6.257 50.859", "Al 6.247 2.080 50.858", "As 4.250 1.998 52.334", "As 0.074 6.175 52.336", "As 4.067 6.334 52.335", "As -0.109 2.157 52.335", "In -0.017 -0.011 53.830", "In 4.159 4.165 53.830", "Al 4.159 -0.011 53.790", "Al -0.018 4.165 53.790", "As 2.181 -0.093 55.283", "As 6.358 4.084 55.283", "As 6.138 0.065 55.282", "As 1.961 4.241 55.283", "In 2.072 2.074 56.778", "In 6.248 6.251 56.778", "Al 2.072 6.250 56.735", "Al 6.248 2.073 56.735", "As 4.272 2.094 58.218", "As 0.095 6.271 58.219", "As 4.048 6.224 58.218", "As -0.128 2.047 58.218"]}, "notes_on_the_results": {"warnings": ["In r²SCAN N lies lower inside In₀.₅Al₀.₅As than on any site that was found at the interface."]}, "run_times": ["r²SCAN relaxation in our DFT code, 7 runs (160 atoms): 196 to 450 s each on 16 vCPUs (AMD EPYC).", "search of the dopant's sites with the learned potential PET-MAD (160 atoms): 167 s on 16 vCPUs (AMD EPYC).", "r²SCAN single point in our DFT code, 17 runs (2 to 160 atoms): 6 to 823 s each on 16 vCPUs (AMD EPYC, Intel Xeon).", "HSE06 single point in our DFT code, 8 runs (160 atoms): 142 to 169 s each on 32 vCPUs (AMD EPYC).", "HSE06 single point in our DFT code, 2 runs (2 atoms): 7 to 9 s each on 16 vCPUs (AMD EPYC).", "r²SCAN relaxation in our DFT code, 4 runs (320 atoms): 171 to 541 s each on 32 vCPUs (AMD EPYC).", "r²SCAN single point in our DFT code, 4 runs (320 atoms): 227 to 409 s each on 32 vCPUs (AMD EPYC).", "r²SCAN band edges of a bulk crystal in our DFT code, 4 runs (2 to 8 atoms): 5 to 17 s each on 16 vCPUs (AMD EPYC).", "HSE06 band edges of a bulk crystal in our DFT code, 2 runs (2 to 8 atoms): 9 to 32 s each on 16 vCPUs (AMD EPYC)."]}